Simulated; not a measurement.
{"formula": "YZrCo6B4", "space_group": "Pmmm", "property": "electric field gradients and quadrupole couplings", "method": {"name": "r²SCAN", "program": "dft", "known_error": "In our tests on 74 crystals, none a known magnet or with a U, 83 quadrupole couplings lay typically 10% from the measured ones, but small ones can be far off, and in four salts with nearly degenerate d orbitals Fe's Mössbauer splittings were mostly 1.6 to 3 times too large."}, "notes": ["The gradients are for atoms at rest. Vzz is the tensor's principal value of largest size. A coupling is the size of eQVzz/h, for the isotope's tabulated quadrupole moment Q (Stone, IAEA, INDC(NDS)-0833, 2021). A site's number counts its element's sites in the structure's order.", "The gradients are those of the magnetic state, whose order, uneven filling of the orbitals or slight distortion can give a site a gradient or an asymmetry that the structure's symmetry forbids. Where it makes a site's atoms differ, the largest is given. An NQR line leaves out the hyperfine field of that order, which would split it.", "The remaining notes are on the crystal's structure and ground state.", "r²SCAN puts the magnetic metals Cr, Fe and Co too low in energy beside many of their compounds, so one that has been made can seem unstable, most of all where that element is among its competing phases.", "r²SCAN can give a metal moments that are too large, or that the real one lacks, and can choose the wrong order."], "caution": "Some of these results are doubtful; see the notes after them.", "values": {"sites": {"Y": {"Vzz_1e21_V_per_m2": 15.5, "asymmetry": 0.04}, "Zr": {"Vzz_1e21_V_per_m2": 4.46, "asymmetry": 0.21, "isotope": "91Zr", "quadrupole_coupling_size_MHz": 19.0, "highest_NQR_line_MHz": 5.65}, "Co1": {"Vzz_1e21_V_per_m2": 3.9, "asymmetry": 0.67, "isotope": "59Co", "quadrupole_coupling_size_MHz": 39.6, "highest_NQR_line_MHz": 8.09}, "Co2": {"Vzz_1e21_V_per_m2": 3.05, "asymmetry": 0.9, "isotope": "59Co", "quadrupole_coupling_size_MHz": 31.0, "highest_NQR_line_MHz": 6.07}, "Co3": {"Vzz_1e21_V_per_m2": 3.84, "asymmetry": 0.78, "isotope": "59Co", "quadrupole_coupling_size_MHz": 39.0, "highest_NQR_line_MHz": 7.81}, "B1": {"Vzz_1e21_V_per_m2": -0.33, "asymmetry": 0.17, "Vzz_axis": "along a", "isotope": "11B", "quadrupole_coupling_size_MHz": 0.324, "highest_NQR_line_MHz": 0.163}, "B2": {"Vzz_1e21_V_per_m2": -0.26, "asymmetry": 0.17, "Vzz_axis": "along a", "isotope": "11B", "quadrupole_coupling_size_MHz": 0.255, "highest_NQR_line_MHz": 0.128}}}, "structure": {"cell": {"a": 2.936, "b": 4.972, "c": 8.617}, "sites": [["Y", "1a", 0, 0, 0], ["Zr", "1g", 0, 0.5, 0.5], ["Co", "1d", 0.5, 0, 0.5], ["Co", "1f", 0.5, 0.5, 0], ["Co", "4v", 0.5, 0.2531, 0.2553], ["B", "2q", 0, 0, 0.335], ["B", "2r", 0, 0.5, 0.1685]], "relaxed_in": "r²SCAN", "starting_structure": "a calculated one, made by putting other elements into a structure from the Materials Project or the Crystallography Open Database and relaxing it with the learned potential PET-OMat"}, "ground_state": {"method": "r²SCAN", "program": "dft", "energy_above_hull_meV_per_atom": 44, "magnetic_order": "ferrimagnetic", "kind_of_order_is_decided_in_this_method": false}, "notes_on_the_results": {"notes": ["By Löwdin's projections, B1's p orbital along the axis of Vzz holds 0.94 electrons, and the two across it 0.93 each on average; B2's p orbital along the axis of Vzz holds 0.93 electrons, and the two across it 0.93 each on average. These counts move charge from anions to cations, so they compare only between sites with like neighbours, and to about 0.03 electron. In our tests an imbalance of under 0.2 electron followed the gradient poorly.", "At Y, Zr, Co1, Co2 and Co3, a coarser mesh of k-points may change the gradient by up to a quarter, or by 0.04 × 10²¹ V/m² where it is small.", "Where the asymmetry is near 1, Vzz's sign and axis say little.", "The remaining notes are on the crystal's structure and ground state.", "The magnetic order is undecided, since the lowest states are too close to rank with confidence."]}, "run_times": {"this_property": ["r²SCAN single point with electric field gradients, 2 runs (12 atoms, spin-polarised): 81 s (672 k-points) and 2.2 min (1,440 k-points) on 16 vCPUs (AMD EPYC).", "r²SCAN single point (12 atoms, 780 k-points, spin-polarised): 69 s on 16 vCPUs (AMD EPYC).", "Together these used 76 vCPU-minutes."]}}